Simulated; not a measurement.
{"formula": "Sc2TeS", "space_group": "R3m", "property": "optical response and colour of a metal", "method": {"name": "r²SCAN", "program": "dft", "known_error": "In our tests on 21 metals, its reflectance near 633 nm missed the measured one by 4 percentage points in the median, but by 19 to 28 in copper, TiN and AuAl₂, and in an earlier test by 38 in VN."}, "notes": ["The spectrum is that of independent particles, without local fields or spin–orbit coupling. The free electrons' damping isn't calculated, but taken as 0.1 eV. The transitions between bands are smeared by 0.1 eV, and their lifetimes, which would smooth peaks and dips, are left out.", "A reflectance is a flat surface's at normal incidence, and the colour is that of its mirror reflection in daylight. They and ε are means over polarisations. The film is free-standing and has that mean ε, and the sunlight is AM1.5G. The sphere is far smaller than the wavelength, and a value for a range is a mean over photon energy. The dip is the lowest clear local minimum from 390 to 750 nm, and its place is only rough."], "caution": "Some of these results are doubtful; see the notes after them.", "structure": {"cell": {"a": 3.809, "c": 20.165}, "sites": [["Sc", "3a", 0, 0, 0], ["Sc", "3a", 0, 0, 0.197], ["Te", "3a", 0, 0, 0.4306], ["S", "3a", 0, 0, 0.6013]], "relaxed_in": "r²SCAN", "starting_structure": "a calculated one from the Alexandria database"}, "values": {"unscreened_plasma_energy_of_free_electrons_eV": null, "polarisation_of_plasmon_and_onset": "none, as they are those of the mean ε", "lowest_plasmon_eV": null, "interband_onset_eV": null, "reflectance_percent": {"450 nm": 31, "550 nm": 35, "633 nm": 44, "650 nm": 45}, "permittivity_at_633_nm": {"ε1": 0.86, "ε2": 12}, "dip_in_reflectance": {"wavelength_nm": 420, "reflectance_percent": 30}, "interband_ε2": {"0.5 eV": 70, "0.75 eV": 43, "1 eV": 27, "1.25 eV": 20, "1.5 eV": 15, "2 eV": 12, "3 eV": 7.1, "5 eV": 6.2}, "colour_CIELAB": {"L*": 67, "a*": 6, "b*": 8, "C*": 11}, "sunlight_absorbed_by_an_opaque_piece_percent": 53, "daylight_through_a_10_nm_film_percent": 44, "width_of_hyperbolic_range_eV": 0.0, "absorption_of_a_small_sphere_in_water_um2_per_um3": {"400 to 700 nm": 20, "700 to 1350 nm": 7.9}, "mean_interband_ε2_from_800_to_2500_nm": 32}, "ground_state": {"method": "r²SCAN", "program": "dft", "energy_above_hull_meV_per_atom": 41, "magnetic_order": "none"}, "notes_on_the_results": {"notes": ["In this method it is a semimetal, whose few free carriers depend on how the Fermi level is smeared. Their plasma energy comes out about 1.0 eV (1.1 across c and 0.7 along c), which is too rough to count as a value, and the plasmon gets none either.", "Up to 8 eV, the mean ε₂ of the transitions between bands has local peaks of 69 at 0.5 eV and 10 at 3.5 eV. It is already over 1 at 0.3 eV, the lowest energy that is looked at, so no onset is given.", "At 633 nm, by axis, ε is −0.43 + 8.8i across c and 3.4 + 19i along c. Depending on the polarisation, it reflects 41% across c and 50% along c, a contrast of 9 points.", "The absorption of a small sphere of it in water has no strong, clear peak between 0.5 and 5 eV, but rises to 43 μm² per μm³ by 5 eV. The sphere's plasmon needs ε₁ near −3.5 and a small ε₂.", "From 0.64 eV to 2.04 eV, ε₁ is negative for one polarisation and positive for another, and that is the widest of several such stretches. But to count as hyperbolic it has to be larger in size than ε₂ in both, and no such range is 0.05 eV wide. Within that stretch it comes nearest at 0.92 eV, where ε is −7.0 + 31i across c and 10 + 29i along c.", "The remaining notes are on the crystal's structure and ground state.", "The crystal lies 41 meV per atom above another structure of this formula, one built by analogy with a form of Sc₂CTe, in space group P6_3/mmc.", "The ground state's bands, in r²SCAN, touch or overlap only slightly, and that functional can close a real gap."]}, "run_times": {"this_property": ["r²SCAN single point with independent-particle optics (4 atoms, 864 k-points, 35 empty bands): 15 min on 4 vCPUs (AMD EPYC)."]}}